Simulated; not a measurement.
{"formula": "TlCoVS3", "space_group": "P2_1/m", "property": "relaxed structure and formation energy", "method": {"name": "r²SCAN", "program": "our DFT code", "known_error": "On compounds other than oxides and halides in our tests, it missed measured formation enthalpies by 0.06 eV per atom and volumes by 1.6% on average. Its competing phases and elements may have used any of our builds. Put on one zero, their energies agreed within 0.13 meV per atom in nine of ten, but about one magnetic run in fifty ended in another state."}, "notes": ["A learned potential took the relaxation's first steps, and DFT finished it. No distortion of lower symmetry was looked for, except any that an order of spins or orbitals brings, so the crystal may be unstable against one.", "The values with spin–orbit coupling rest on a further run, with no atom moved and the spins started along c. All the others leave it out. In our tests on six compounds, our DFT code and VASP differed by 0.01 eV per atom on average in the coupling's effect on the formation energy.", "The hull is built from a list of measured and predicted phases of these elements, in the same method. Most of those were relaxed by a learned potential and then loosely by DFT, which in a few left the potential's cell as it was.", "In our tests the cohesive energies of 22 transition metals missed by 0.4 eV per atom on average, and a compound carries its elements' errors in proportion.", "Without spin–orbit coupling, which lowers free atoms of Tl, Pb, Bi and Po, the cohesive energy is too high.", "A label such as S1 counts that element's sites, in the structure's order.", "Our list of phases has no other structure of this formula, so none was compared.", "Its gap is called direct or indirect in the zone of the magnetic cell, which is twice as large as the crystal's primitive cell and folds its bands.", "r²SCAN's large moments can open a gap in a chalcogenide or pnictide of Fe, Co or Ni that is really a metal, as FeSe is, though a real gap may also be over twice as wide.", "r²SCAN can choose the wrong magnetic order, or give one to a crystal that really has none."], "structure": {"cell": {"a": 7.859, "b": 3.568, "c": 9.551, "beta": 112.79}, "sites": [["Tl", "2e", 0.0208, 0.25, 0.2314], ["Co", "2e", 0.4501, 0.25, 0.8825], ["V", "2e", 0.541, 0.25, 0.3409], ["S", "2e", 0.2464, 0.25, 0.6482], ["S", "2e", 0.3526, 0.25, 0.0769], ["S", "2e", 0.6538, 0.25, 0.6191]], "relaxed_in": "r²SCAN", "before_relaxation": {"source": "a calculated one from the Alexandria database", "space_group": "P2_1/m", "cell": {"a": 7.928, "b": 3.405, "c": 9.341, "beta": 111.95}, "sites": [["Tl", "2e", 0.0156, 0.25, 0.2177], ["Co", "2e", 0.4679, 0.25, 0.8897], ["V", "2e", 0.5386, 0.25, 0.3297], ["S", "2e", 0.2511, 0.25, 0.6588], ["S", "2e", 0.3436, 0.25, 0.0725], ["S", "2e", 0.653, 0.25, 0.6138]]}}, "values": {"formation_energy_eV_per_atom": -0.78, "energy_above_hull_meV_per_atom": 28, "cohesive_energy_eV_per_atom": 4.17, "band_gap_eV": 0.32, "gap_is_direct": false, "least_direct_gap_eV": 0.4, "density_g_per_cm3": 5.52, "volume_Å3_per_atom": 20.58, "magnetic_order": "antiferromagnetic", "kind_of_order_is_decided_in_this_method": true, "net_moment_μB_per_formula_unit": 0.0, "formation_energy_with_spin_orbit_eV_per_atom": -0.755, "band_gap_with_spin_orbit_eV": 0.31, "dimensions_of_bonding": 3, "is_polar": false, "nearest_neighbours_Å": {"Co–S": 2.19, "V–S": 2.38, "Tl–S": 2.99}, "neighbours": {"Tl": "5 S (2 at 2.99, 2 at 3.28 and 1 at 3.46 Å) and 2 Tl at 3.57 Å [3 more S at 3.68 to 3.71 Å]", "Co": "4 S (1 at 2.19, 1 at 2.27 and 2 at 2.30 Å), 2 Co at 2.73 Å and 2 V at 2.80 Å [CoS₄ tetrahedron, angles 102 to 119°]", "V": "6 S at 2.38 to 2.47 Å and 2 Co at 2.80 Å [VS₆ octahedron, angles 80 to 100°]", "S1": "1 Co at 2.19 Å, 2 V at 2.42 Å and 2 Tl at 3.28 Å", "S2": "3 Co (1 at 2.27 and 2 at 2.30 Å), 1 V at 2.38 Å and 1 Tl at 3.46 Å", "S3": "3 V (1 at 2.45 and 2 at 2.47 Å) and 2 Tl at 2.99 Å"}, "shortest_distances_of_other_pairs_Å": {"V–V": 3.57, "Tl–V": 3.81, "Tl–Co": 3.87}, "lowest_mixture_of_other_formulas": [{"formula": "CoS", "space_group": "F-43m", "share_of_atoms": 0.333, "formation_energy_eV_per_atom": -0.51, "structure_is_from": "our own calculations"}, {"formula": "V3S4", "space_group": "C2/m", "share_of_atoms": 0.333, "formation_energy_eV_per_atom": -1.304, "structure_is_from": "the Materials Project"}, {"formula": "Tl3VS4", "space_group": "I-43m", "share_of_atoms": 0.191, "formation_energy_eV_per_atom": -0.739, "structure_is_from": "the Materials Project"}, {"formula": "Tl2S", "space_group": "P3", "share_of_atoms": 0.143, "formation_energy_eV_per_atom": -0.436, "structure_is_from": "the Materials Project"}], "energy_above_that_mixture_meV_per_atom": 28}, "notes_on_the_results": {"notes": ["Through its 5 S, Tl shares a face with 1 V, edges with 2 Tl and 1 V, and corners with 5 Co and 6 V. Through its 4 S, Co shares edges with 2 Co and 2 V, and corners with 5 Tl, 2 Co (Co–S–Co 102°) and 1 V. Through its 6 S, V shares a face with 1 Tl, edges with 1 Tl, 2 Co and 4 V, and corners with 6 Tl and 1 Co.", "The formation energy is relative to hcp Tl, ferromagnetic fcc Co (lower in r²SCAN than its usual form), bcc V and orthorhombic S₈.", "Spin–orbit coupling changes the gap by at most a third, and on average narrows the direct gaps by under a third of the least one, so the bands are taken not to be inverted by it."]}, "run_times": {"relaxation_and_ground_state": ["The learned potential PET-OMat, first guess at the structure, which DFT may not use (12 atoms): 7 s on 4 vCPUs (Intel Xeon).", "Our DFT code, r²SCAN single point, 2 runs (12 atoms): 14 s (200 k-points, light settings) and 17 s (40 k-points, spin-polarised) on 4 vCPUs (AMD EPYC).", "Our DFT code, r²SCAN single point, 47 runs (spin-polarised, light settings): from 7 s (12 atoms, 216 k-points) to 2.2 min (24 atoms, 96 k-points) on 16 vCPUs, summing to 19 min.", "Our DFT code, r²SCAN relaxation (12 atoms, 168 k-points, spin-polarised, 10 steps): 2.9 min on 16 vCPUs (Intel Xeon).", "Our DFT code, r²SCAN relaxation, 12 runs: from 18 s (24 atoms, 72 k-points, spin-polarised, 2 steps) to 1.9 min (24 atoms, 36 k-points, spin-polarised, 10 steps) on 16 vCPUs, summing to 9.4 min.", "Our DFT code, r²SCAN single point with band energies, 4 runs (24 atoms, spin-polarised): from 13 s (30 k-points, bands at 15 k-points) to 1.7 min (216 k-points, bands at 92 k-points) on 16 vCPUs (Intel Xeon), summing to 4.0 min.", "Our DFT code, r²SCAN+SOC single point with band energies, 2 runs (24 atoms, 30 k-points): 80 s (bands at 15 k-points) and 87 s (with a search for the band edges over many further k-points) on 16 vCPUs (Intel Xeon).", "Together these used 10 vCPU-hours."]}}